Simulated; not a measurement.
{"series": "N(CH3)2* + HCOOH* → HN(CH3)2* + HCOO*, on the clean faces of conductors", "what_changes": "the face", "about": "These values are gathered from the members' own records, and the series may have further members that aren't given here. A pair of members is compared in the methods that have both. The methods disagree on it if two put it in opposite orders, each by more than any stated margin, and it's otherwise too close to tell if one is within that margin. Signs are counted likewise. A percentage is null where the mean size is within the margin. Agreement between methods doesn't show that they're right.", "quantities": [{"quantity": "the reaction's energy, in eV", "methods_and_checks": ["Plane-wave PAW DFT. rev-vdW-DF2 made the structures and vibrations, from starts that learned potentials proposed, and r²SCAN+rVV10, optB88-vdW and RPBE are single points on those structures. optB88-vdW is close kin to rev-vdW-DF2, so their agreement shows little, and RPBE has no dispersion, so it binds large fragments too weakly. A star marks what is adsorbed. Each fragment is alone in its cell on a clean face, where a film that grows is crowded and rough. Energies are electronic, with no zero-point energy unless they say so. Against 9 binding energies of H, O and small molecules on Ru, Rh and Ir, derived from measurements, the mean absolute error was 0.33 eV (29% of the mean size) in rev-vdW-DF2, 0.49 (43%) in r²SCAN+rVV10, 0.33 (29%) in optB88-vdW and 0.29 (25%) in RPBE. In rev-vdW-DF2, all of them were too strong. RPBE's error is mostly that of NH₃ and two alkanes, which it binds too weakly or not at all. In rev-vdW-DF2, 7 differences between them of over 0.2 eV (0.61 on average) were 25% off, and 100% had the right sign. So rev-vdW-DF2 missed our pass mark (0.2 eV and 25%, with differences under 50% off and 85% right in sign). Trends between faces are barely tested. No measured case had a halogen, a precursor or a large ligand, or was on Mo or a compound."], "members": [{"member": "Mo(110)", "rev-vdW-DF2": -0.39, "r²SCAN+rVV10": -0.42, "optB88-vdW": -0.4, "RPBE": -0.59}, {"member": "Mo(111)", "rev-vdW-DF2": -0.45, "r²SCAN+rVV10": -0.42, "optB88-vdW": -0.5, "RPBE": -0.82}, {"member": "Mo(321)", "rev-vdW-DF2": -0.2, "r²SCAN+rVV10": -0.15, "optB88-vdW": -0.28, "RPBE": -0.39}, {"member": "W(110)", "rev-vdW-DF2": -0.36, "r²SCAN+rVV10": -0.37, "optB88-vdW": -0.39, "RPBE": -0.51}], "agreement": {"margin": 0.05, "all methods but RPBE": {"on_each_member's_sign": {"agree": 4, "disagree": 0}, "on_each_pair's_order": {"agree": 3, "disagree": 0, "too_close_to_tell": 3}}, "all methods": {"on_each_member's_sign": {"agree": 4, "disagree": 0}, "on_each_pair's_order": {"agree": 3, "disagree": 0, "too_close_to_tell": 3}}, "r²SCAN+rVV10 against rev-vdW-DF2": {"on_each_member's_sign": {"agree": 4, "disagree": 0}, "on_each_pair's_order": {"agree": 3, "disagree": 0, "too_close_to_tell": 3}, "mean_difference": 0.01, "mean_absolute_difference_as_percent_of_the_mean_size": 8.6, "mean_absolute_difference_in_changes_between_members_as_percent_of_their_mean_size": 35.9}, "optB88-vdW against rev-vdW-DF2": {"on_each_member's_sign": {"agree": 4, "disagree": 0}, "on_each_pair's_order": {"agree": 5, "disagree": 0, "too_close_to_tell": 1}, "mean_difference": -0.0425, "mean_absolute_difference_as_percent_of_the_mean_size": 12.1, "mean_absolute_difference_in_changes_between_members_as_percent_of_their_mean_size": 29.5}, "RPBE against rev-vdW-DF2": {"on_each_member's_sign": {"agree": 4, "disagree": 0}, "on_each_pair's_order": {"agree": 5, "disagree": 0, "too_close_to_tell": 1}, "mean_difference": -0.227, "mean_absolute_difference_as_percent_of_the_mean_size": 65.0, "mean_absolute_difference_in_changes_between_members_as_percent_of_their_mean_size": 85.9}}}, {"quantity": "the barrier, as the rise from the reactants to the highest of them, the top and the products, in eV", "methods_and_checks": ["Plane-wave PAW DFT. rev-vdW-DF2 made the structures and vibrations, from starts that learned potentials proposed, and r²SCAN+rVV10, optB88-vdW and RPBE are single points on those structures. optB88-vdW is close kin to rev-vdW-DF2, so their agreement shows little, and RPBE has no dispersion, so it binds large fragments too weakly. A star marks what is adsorbed. Each fragment is alone in its cell on a clean face, where a film that grows is crowded and rough. Energies are electronic, with no zero-point energy unless they say so. Against 15 barriers of small molecules on Ru, Rh, Ir and NiAl, derived from measurements (three are those of functionals that match molecular beams, one of them RPBE), the mean absolute error was 0.41 eV (46% of the mean size) in rev-vdW-DF2, 0.50 (55%) in r²SCAN+rVV10, 0.35 (39%) in optB88-vdW and 0.16 (18%) in RPBE. On average rev-vdW-DF2 put the 7 from the gas 0.56 eV (77%) too low, the 5 splittings on the surface 0.29 eV (31%) too low and the 3 recombinations 0.28 eV (22%) too high. In rev-vdW-DF2, 29 differences between them of over 0.2 eV (0.87 on average) were 58% off, and 86% had the right sign. So rev-vdW-DF2 missed our pass mark (0.2 eV and 25%, with differences under 50% off and 85% right in sign). RPBE met it. Trends between faces are barely tested. No measured case had a halogen, a precursor or a large ligand, or was on Mo or a silicide."], "members": [{"member": "Mo(110)", "rev-vdW-DF2": 0.71, "r²SCAN+rVV10": 0.72, "optB88-vdW": 0.75, "RPBE": 0.6}, {"member": "Mo(111)", "rev-vdW-DF2": 0.35, "r²SCAN+rVV10": 0.48, "optB88-vdW": 0.32, "RPBE": 0.19}, {"member": "Mo(321)", "rev-vdW-DF2": 1.0, "r²SCAN+rVV10": 0.99, "optB88-vdW": 1.05, "RPBE": 1.69}, {"member": "W(110)", "rev-vdW-DF2": 0.55, "r²SCAN+rVV10": 0.65, "optB88-vdW": 0.51, "RPBE": 0.51}], "agreement": {"margin": 0.05, "all methods but RPBE": {"on_each_member's_sign": {"agree": 4, "disagree": 0}, "on_each_pair's_order": {"agree": 6, "disagree": 0}}, "all methods": {"on_each_member's_sign": {"agree": 4, "disagree": 0}, "on_each_pair's_order": {"agree": 6, "disagree": 0}}, "r²SCAN+rVV10 against rev-vdW-DF2": {"on_each_member's_sign": {"agree": 4, "disagree": 0}, "on_each_pair's_order": {"agree": 6, "disagree": 0}, "mean_difference": 0.0575, "mean_absolute_difference_as_percent_of_the_mean_size": 9.6, "mean_absolute_difference_in_changes_between_members_as_percent_of_their_mean_size": 24.2}, "optB88-vdW against rev-vdW-DF2": {"on_each_member's_sign": {"agree": 4, "disagree": 0}, "on_each_pair's_order": {"agree": 6, "disagree": 0}, "mean_difference": 0.005, "mean_absolute_difference_as_percent_of_the_mean_size": 6.1, "mean_absolute_difference_in_changes_between_members_as_percent_of_their_mean_size": 16.1}, "RPBE against rev-vdW-DF2": {"on_each_member's_sign": {"agree": 4, "disagree": 0}, "on_each_pair's_order": {"agree": 6, "disagree": 0}, "mean_difference": 0.095, "mean_absolute_difference_as_percent_of_the_mean_size": 38.3, "mean_absolute_difference_in_changes_between_members_as_percent_of_their_mean_size": 124.2}}}]}